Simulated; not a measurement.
{"material": "amorphous SiO₂/largely crystalline HfO₂ with an oxide layer of 75% Li and 25% Al", "family": "dipole layers between amorphous silica and largely crystalline hafnia", "design": {"dopant": "Al", "codopant": "Li", "share": 75}, "added_cations_1e14_per_cm2": {"Al": 1.81, "Li": 5.44}, "method": "Learned potentials made this structure. NEP89 quenched the two films, and PET-MAD relaxed them, and then, with every mass set to 25 u, melted the middle of the stack at 5000 K, held it at 3200 K for 4.5 ps, cooled it to 1400 K in 9 ps and then to 100 K, and relaxed it. r²SCAN at 500 eV (PAW, Γ point, dipole correction) then relaxed it for up to 12 steps, towards 0.12 eV/Å. Atoms tagged 0 stayed where the potentials put them, and those tagged 2 moved as one body. The undoped stacks' and crystalline oxides' values were calculated beforehand in the DFT code, with the same PAW files. A threshold shift is the vacuum step of a blank, which is the same stack with a layer of HfO₂, less this stack's.", "check_against_measurements": "This method missed its check: for six elements, differences between mean shifts were 0.32 V off, where 0.25 was allowed and predicting no change gives 0.44. That supports a large change's direction, and not its size. The other quantities are unchecked. Measured with Al alone, in other stacks: +40 mV for each 10¹⁴/cm² (Suarez-Segovia et al., IEEE Electron Device Letters), and +0.12 V for 0.56 nm of its oxide (Zheng et al., IEEE Transactions on Electron Devices, 2022). No measured shift was compared for Li.", "limits": "There is no silicon channel, gate metal or fixed charge, and the layer was put at the interface by hand. The potentials have no explicit long-range electrostatics. PET-MAD's energies favour large dipoles more than r²SCAN's do, so it probably exaggerates differences between layers. The slab's free faces can set its gap. The melt's height is fixed by an assumed volume for each oxide, which the added thickness mostly repeats.", "note": "This is one small glass. Its step scatters from glass to glass by 0.6 to 1.2 V, depending on the layer, so only the mean of many is a prediction. A state's shares are as the DFT code divides it among the atoms, and another division would give other shares.", "zero_of_the_shifts": "The blank only adds HfO₂ to HfO₂, which should shift nothing, yet its vacuum step lies 0.26 ± 0.05 V from that of the stack with no layer, for an unknown cause. So the zero of these shifts is unsure by about that much, and those from the blank were mostly more negative than the measured ones.", "threshold_shift_of_all_cells_V": {"mean": -0.633, "standard_error": 0.081, "cells": 126, "mean_from_the_stack_with_no_layer": -0.372}, "r2SCAN": {"vacuum_step_hafnia_less_silica_eV": -1.691, "slab_gap_eV": 3.901, "highest_filled_state_shares": {"Si": 0.04, "O": 0.93, "Hf": 0.0, "Li": 0.02, "Al": 0.0}, "lowest_empty_state_shares": {"Si": 0.0, "O": 0.43, "Hf": 0.55, "Li": 0.01, "Al": 0.01}, "threshold_shift_V": -0.175, "largest_force_left_eV_per_angstrom": 0.072, "dopants": {"Al": {"effective_coordination_number": 4.39, "oxygen_bond_angstrom": 1.801, "share_of_its_oxygens_on_Si": 0.56, "share_of_its_oxygens_on_Hf": 0.67}, "Li": {"effective_coordination_number": 2.67, "oxygen_bond_angstrom": 1.912, "share_of_its_oxygens_on_Si": 0.67, "share_of_its_oxygens_on_Hf": 0.47}}, "Si_O_Si_bridges": 42, "oxygens_on_one_Si": 13, "O_O_bonds": 0}, "structure_from_the_learned_potentials": {"cell_angstrom": [10.5, 10.5, 28.0], "elements": "Si O O O O Si O Si O O O O O O O O Si O O O O Si Si O Si Si Si Si O O O O O O O O O Si O O O Si Si O O O Si O Si Si Si Si O O Si O O O O O O O Si Si O O Si Si O Si O O O O O O O Hf O O O O O O Hf Hf Hf Hf Hf Hf Hf O O Hf Hf Hf Hf Hf Hf Hf Hf Hf Hf O O O O O Hf O O O Hf O O Hf O O O O O O O O O O O O O Hf O O Hf O O O O O Hf O O O O O O O O O Li Al Li Li Li O O Li Li Al", "tags": "00000110011001011111111110001000100000011011111001110100100101001111111022111212111212111222212111111221221221112122111222122212221122221112211211111111111111", "positions_angstrom": [[9.438, 1.567, 7.506], [3.667, 6.087, 7.665], [10.252, 8.343, 5.885], [7.912, 2.169, 7.659], [0.241, 3.894, 8.787], [0.406, 7.487, 14.339], [7.126, 3.208, 17.078], [0.986, 3.529, 7.414], [6.335, 0.138, 7.42], [6.234, 6.42, 12.335], [4.783, 0.782, 11.493], [3.45, 8.221, 9.189], [4.907, 9.695, 5.528], [9.95, 0.563, 11.269], [9.073, 8.654, 8.385], [1.766, 1.722, 10.798], [0.832, 5.058, 12.608], [6.617, 2.522, 11.911], [0.482, 5.331, 11.017], [4.359, 9.872, 13.796], [1.687, 7.438, 15.297], [6.17, 7.408, 11.035], [3.776, 3.973, 12.549], [2.523, 4.995, 12.567], [9.908, 4.822, 9.861], [6.342, 1.71, 7.775], [2.511, 9.424, 8.598], [1.383, 8.343, 6.089], [0.016, 9.053, 13.899], [2.467, 2.821, 7.536], [5.47, 8.047, 7.469], [5.261, 2.635, 6.959], [4.913, 4.566, 13.529], [9.355, 0.16, 6.725], [1.267, 4.969, 6.739], [10.402, 2.577, 6.65], [9.43, 6.233, 9.125], [3.481, 10.419, 5.94], [10.253, 1.352, 8.9], [1.616, 10.073, 9.732], [5.341, 6.704, 9.797], [2.72, 5.62, 6.419], [7.0, 1.776, 13.338], [8.792, 3.983, 10.614], [5.89, 1.949, 9.362], [5.481, 8.772, 11.612], [1.795, 2.039, 12.355], [7.583, 8.795, 6.14], [6.082, 9.27, 6.605], [5.371, 2.186, 10.873], [5.312, 10.103, 12.511], [9.101, 7.714, 9.706], [2.229, 6.995, 5.655], [10.159, 8.204, 10.755], [9.071, 9.065, 6.796], [2.196, 9.582, 5.37], [1.872, 10.182, 15.454], [1.453, 8.596, 7.695], [3.56, 4.339, 5.752], [7.621, 7.747, 10.447], [3.37, 10.364, 7.58], [0.783, 6.74, 12.974], [4.518, 7.212, 8.478], [3.714, 2.834, 6.439], [9.865, 0.755, 15.231], [10.16, 4.78, 13.857], [0.593, 10.436, 14.561], [6.015, 5.738, 13.829], [1.083, 0.961, 13.364], [0.564, 0.747, 10.167], [4.417, 3.507, 11.085], [3.457, 1.497, 5.509], [0.315, 9.819, 20.603], [3.819, 2.046, 20.812], [9.365, 3.571, 15.907], [8.994, 0.506, 18.712], [8.22, 5.71, 16.999], [7.318, 0.573, 22.192], [5.606, 0.672, 18.398], [7.313, 9.819, 20.605], [4.153, 3.338, 16.917], [5.594, 3.478, 19.081], [2.198, 3.616, 18.691], [5.565, 6.98, 22.623], [7.297, 4.555, 18.501], [3.817, 0.572, 22.191], [8.929, 2.083, 17.309], [7.283, 9.891, 18.42], [1.864, 7.492, 17.263], [2.066, 8.41, 21.088], [9.066, 3.164, 21.108], [9.064, 4.538, 22.577], [2.067, 1.723, 22.627], [9.205, 7.461, 17.295], [5.566, 8.41, 21.088], [0.457, 10.344, 18.559], [2.33, 2.247, 17.087], [5.692, 1.924, 16.585], [5.452, 7.354, 16.964], [3.997, 4.609, 18.485], [3.948, 10.026, 18.471], [7.315, 5.83, 22.202], [3.815, 5.83, 22.202], [5.506, 8.609, 18.878], [9.065, 6.979, 22.623], [5.564, 9.784, 22.555], [6.798, 0.134, 13.08], [2.064, 4.538, 22.576], [5.567, 3.162, 21.108], [3.948, 8.809, 16.674], [3.464, 6.314, 17.501], [2.351, 0.731, 18.597], [0.315, 5.829, 22.201], [0.359, 6.355, 17.808], [3.814, 4.57, 20.623], [0.317, 0.573, 22.191], [0.384, 1.645, 17.548], [7.458, 0.682, 16.683], [0.162, 8.959, 17.124], [0.315, 4.571, 20.621], [5.566, 4.538, 22.576], [7.316, 4.572, 20.622], [2.142, 8.711, 18.905], [0.316, 2.048, 20.812], [9.069, 9.782, 22.556], [2.065, 6.979, 22.621], [6.071, 2.048, 14.629], [3.816, 7.294, 20.806], [0.315, 7.293, 20.804], [9.066, 8.409, 21.088], [1.524, 2.82, 15.421], [9.008, 3.416, 18.898], [2.068, 3.162, 21.108], [9.067, 1.722, 22.63], [7.316, 7.293, 20.805], [7.318, 2.048, 20.813], [5.784, 5.89, 18.259], [5.565, 6.679, 15.08], [10.328, 2.734, 14.365], [5.569, 1.722, 22.63], [2.067, 9.785, 22.556], [8.827, 8.412, 18.999], [8.533, 2.21, 13.429], [3.811, 9.818, 20.603], [9.571, 6.965, 15.182], [3.905, 0.836, 16.44], [7.257, 8.426, 16.897], [7.456, 5.078, 14.155], [0.374, 4.617, 18.736], [3.576, 9.98, 15.326], [8.117, 10.387, 15.105], [9.776, 9.423, 11.983], [8.901, 2.178, 11.204], [3.187, 2.508, 13.02], [0.728, 3.263, 12.539], [7.822, 4.324, 12.147], [1.074, 7.212, 11.097], [8.864, 5.206, 15.227]]}, "structure_after_r2SCAN": {"cell_angstrom": [10.5, 10.5, 28.0], "elements": "Si O O O O Si O Si O O O O O O O O Si O O O O Si Si O Si Si Si Si O O O O O O O O O Si O O O Si Si O O O Si O Si Si Si Si O O Si O O O O O O O Si Si O O Si Si O Si O O O O O O O Hf O O O O O O Hf Hf Hf Hf Hf Hf Hf O O Hf Hf Hf Hf Hf Hf Hf Hf Hf Hf O O O O O Hf O O O Hf O O Hf O O O O O O O O O O O O O Hf O O Hf O O O O O Hf O O O O O O O O O Li Al Li Li Li O O Li Li Al", "tags": "00000110011001011111111110001000100000011011111001110100100101001111111022111212111212111222212111111221221221112122111222122212221122221112211211111111111111", "positions_angstrom": [[9.438, 1.567, 7.506], [3.667, 6.087, 7.665], [10.252, 8.343, 5.885], [7.912, 2.169, 7.659], [0.241, 3.894, 8.787], [0.691, 7.594, 14.157], [7.443, 3.325, 16.842], [0.986, 3.529, 7.414], [6.335, 0.138, 7.42], [6.322, 6.434, 12.254], [4.929, 0.837, 11.446], [3.45, 8.221, 9.189], [4.907, 9.695, 5.528], [10.07, 0.647, 11.292], [9.073, 8.654, 8.385], [1.903, 1.76, 10.644], [1.076, 5.16, 12.449], [6.812, 2.541, 11.826], [0.691, 5.425, 10.871], [4.58, 9.908, 13.693], [1.98, 7.552, 15.103], [6.197, 7.408, 10.963], [3.99, 4.042, 12.489], [2.76, 5.08, 12.461], [10.002, 4.874, 9.857], [6.342, 1.71, 7.775], [2.511, 9.424, 8.598], [1.383, 8.343, 6.089], [0.287, 9.161, 13.757], [2.467, 2.821, 7.536], [5.47, 8.047, 7.469], [5.261, 2.635, 6.959], [5.113, 4.578, 13.518], [9.355, 0.16, 6.725], [1.267, 4.969, 6.739], [10.402, 2.577, 6.65], [9.43, 6.233, 9.125], [3.481, 10.419, 5.94], [10.253, 1.352, 8.9], [1.619, 10.047, 9.748], [5.332, 6.675, 9.781], [2.72, 5.62, 6.419], [7.216, 1.772, 13.227], [8.943, 4.057, 10.701], [5.948, 1.964, 9.336], [5.554, 8.798, 11.508], [2.011, 2.114, 12.191], [7.583, 8.795, 6.14], [6.082, 9.27, 6.605], [5.522, 2.24, 10.846], [5.499, 10.136, 12.401], [9.111, 7.716, 9.692], [2.229, 6.995, 5.655], [10.134, 8.214, 10.772], [9.071, 9.065, 6.796], [2.196, 9.582, 5.37], [2.124, 10.34, 15.339], [1.453, 8.596, 7.695], [3.56, 4.339, 5.752], [7.622, 7.749, 10.357], [3.37, 10.364, 7.58], [1.054, 6.844, 12.799], [4.518, 7.212, 8.478], [3.714, 2.834, 6.439], [10.111, 0.853, 15.101], [10.408, 4.878, 13.682], [0.843, 10.543, 14.43], [6.211, 5.771, 13.748], [1.316, 1.054, 13.224], [0.633, 0.788, 10.138], [4.636, 3.602, 11.028], [3.457, 1.497, 5.509], [0.63, 9.948, 20.376], [4.134, 2.174, 20.584], [9.67, 3.691, 15.729], [9.304, 0.605, 18.505], [8.514, 5.817, 16.79], [7.633, 0.702, 21.964], [5.908, 0.781, 18.228], [7.629, 9.948, 20.377], [4.431, 3.471, 16.698], [5.906, 3.564, 18.84], [2.501, 3.733, 18.49], [5.881, 7.109, 22.395], [7.605, 4.656, 18.271], [4.132, 0.7, 21.963], [9.231, 2.175, 17.098], [7.589, 9.998, 18.203], [2.151, 7.591, 17.068], [2.381, 8.539, 20.86], [9.382, 3.292, 20.88], [9.38, 4.666, 22.349], [2.383, 1.852, 22.4], [9.497, 7.57, 17.075], [5.882, 8.539, 20.86], [0.766, 10.457, 18.339], [2.614, 2.368, 16.881], [5.971, 2.045, 16.464], [5.733, 7.477, 16.812], [4.302, 4.723, 18.265], [4.234, 10.156, 18.268], [7.631, 5.958, 21.974], [4.131, 5.959, 21.974], [5.816, 8.724, 18.668], [9.381, 7.108, 22.395], [5.88, 9.913, 22.327], [7.016, 0.139, 12.92], [2.379, 4.666, 22.349], [5.883, 3.291, 20.881], [4.213, 8.913, 16.506], [3.758, 6.443, 17.344], [2.649, 0.861, 18.414], [0.631, 5.958, 21.973], [0.648, 6.462, 17.603], [4.13, 4.699, 20.395], [0.632, 0.702, 21.963], [0.685, 1.759, 17.367], [7.734, 0.787, 16.511], [0.442, 9.059, 16.909], [0.63, 4.7, 20.393], [5.881, 4.667, 22.348], [7.632, 4.701, 20.394], [2.43, 8.836, 18.689], [0.632, 2.177, 20.584], [9.384, 9.911, 22.328], [2.38, 7.108, 22.393], [6.277, 2.051, 14.498], [4.132, 7.422, 20.578], [0.63, 7.422, 20.576], [9.382, 8.538, 20.86], [1.772, 2.925, 15.237], [9.313, 3.523, 18.68], [2.383, 3.291, 20.88], [9.382, 1.851, 22.402], [7.631, 7.422, 20.577], [7.634, 2.176, 20.585], [6.086, 5.989, 18.062], [5.799, 6.75, 14.968], [10.571, 2.827, 14.176], [5.884, 1.851, 22.402], [2.383, 9.914, 22.328], [9.119, 8.508, 18.78], [8.732, 2.253, 13.34], [4.127, 9.947, 20.375], [9.856, 7.059, 14.981], [4.19, 0.938, 16.298], [7.559, 8.55, 16.664], [7.684, 5.155, 14.024], [0.678, 4.703, 18.499], [3.819, 10.09, 15.197], [8.396, 10.366, 15.017], [9.793, 9.499, 11.944], [9.024, 2.245, 11.166], [3.389, 2.566, 12.892], [0.97, 3.359, 12.368], [7.956, 4.383, 12.155], [1.181, 7.344, 10.931], [9.139, 5.309, 15.041]]}, "run_times": ["melt and quench of 2 cells with the learned potential PET-MAD, 64 runs (158 atoms): 1,994 to 8,509 s each on 4 vCPUs (AMD EPYC, Intel Xeon).", "r²SCAN relaxation, 126 runs (158 atoms): 89 to 1,089 s each on 16 vCPUs (AMD EPYC, Intel Xeon).", "HSE06 single point, 4 runs (158 atoms): 384 to 628 s each on 16 vCPUs (AMD EPYC, Intel Xeon)."]}